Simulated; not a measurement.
{"material": "HfO2 with Sr on 3.12% of the cation sites and compensating vacancies on 1.56% of the O sites, as a (111) film at +1% biaxial strain", "wanted": "its permittivity, stiffness and piezoelectric constants", "series": ["Fluorite oxides with 1 Sr on cation sites and 1 anion vacancy, in a cell of 32 formula units, as a (111) film at +1% strain: the host changes", "HfO2 with 1 Sr on cation sites and 1 anion vacancy, in a cell of 32 formula units, as a (111) film: the strain changes", "HfO2 with 1 X on cation sites and 1 anion vacancy, in a cell of 32 formula units, as a (111) film at +1% strain: the element X changes"], "method": "Plane-wave PAW DFT in our DFT code, at 0 K, in a neutral periodic cell of 32 formula units, Hf31SrO63, with a smooth cutoff centred at 570 eV (510 in HSE06). Structures were searched with the learned potential PET-MAD, and relaxed on the forces of r²SCAN+rVV10. The cations are in one fixed quasi-random arrangement. Vacancies and guest anions are on the lowest sites that a search of each stress-free phase found. The search for the tetragonal phase leans against forms in which Hf and Zr lose their eighth bond, so such a form can lie lower. The film is a bulk cell with no surfaces, whose plane is held at this strain from the same composition's stress-free polar phase (positive is tensile). It can stretch and shear out of that plane. The other phases are clamped to that plane, each in the lowest of the orientations that fit it best. One that wasn't found may last in an orientation that fits less well. Values in r²SCAN, PBEsol and LDA are each relaxed again in that functional, on its own lattice. Gaps are between the last filled and the first empty level on four k-points that include Γ, after a search for lower electronic states, and HSE06's are on the r²SCAN+rVV10 structures. Optical permittivities and Born charges are by perturbation theory, on k-points that our DFT code refines. The ions' harmonic response, the stiffness and the Berry phases are by finite differences on the k-point (¼, ¼, ¼).", "definitions": "Permittivities are relative and at fixed strain, stiffnesses are at fixed field, and piezoelectric constants are the proper ones. All are those of one domain, with no part from moving walls, hopping defects or a change of phase. Axes 1, 2 and 3 are x, y and z, which lie along or near each cell's a, b and c. In the polar phase a is the long axis, and c points along the polarisation as counted from the fluorite structure. The tetragonal phase has a cell like the fluorite's, and its fourfold axis is that of its largest shift, which is usually a. d33f is along the normal of the film, with the plane across it clamped. A mean is a third of the trace. Stiffnesses are the slopes of the stress in the strained state, and C13 is that of σ3. The effective polar frequency is that at which one vibration with all the Born charges' strength would give the ions' part of the permittivity. The shifts are means along axis 3, for a field or a strain along it, and linearity is tested only there. Coordinations are Hoppe's effective ones.", "known_errors": ["Mean errors of r²SCAN+rVV10 against measurements at room temperature, with marks that were set beforehand: monoclinic and polar fluorites' static permittivity, 17% on 4 values (mark 25%); bulk yttria-stabilised zirconia's static permittivity, 21% on 4 values (mark 20%) and 44% on 1 change with doping, which misses; doped tetragonal and cubic films' static permittivity, 41% on 6 values (mark 25%), which misses; yttria-stabilised zirconia's optical permittivity, 9% on 1 value (mark 10%).", "For HfO2 and its alloys alone, the sizes were off by these amounts: static permittivity −31 to +145% (8 values).", "For ZrO2 and its alloys alone, the sizes were off by these amounts: static permittivity −11 to +27% (6 values); optical permittivity +9% (1 value).", "Laboratories differ by up to about half on these permittivities. Stiffnesses, piezoelectric constants, strained films and uncompensated vacancies weren't checked against measurements.", "Against denser k-meshes, in one or two doped cells, the semilocal permittivities, stiffnesses and e33 moved by 0.2% at most, and the shears' e by under 2%, but the one k-point splits tetragonal HfO2's two equal principal values by up to 6%.", "In 16 polar cells VASP, along our DFT code's patterns of shifts, differed on average by 2.9% in the ions' part of ε33, 3.7% in e33 and 0.6% in C33.", "In 3 doped hafnias, the standard deviation between two or three quasi-random arrangements was 0 to 2% in the monoclinic phase's mean static permittivity, 1 to 5% in the polar one's, 18 to 39% in the tetragonal one's and 7 to 43% in e33.", "In 5 doped zirconias, the standard deviation between two or three quasi-random arrangements was 0 to 1% in the monoclinic phase's mean static permittivity, 1 to 10% in the polar one's, 2 to 7% in the tetragonal one's and 3 to 32% in e33."], "doubts": ["Some of these results are doubtful; see the notes after them."], "phases": {"polar orthorhombic (Pca2₁)": {"mean_static_permittivity": {"r²SCAN+rVV10": 22.0, "r²SCAN": 22.8, "PBEsol": 23.4, "LDA": 22.0}, "static_permittivity_normal_to_the_film": {"r²SCAN+rVV10": 21.4, "r²SCAN": 22.2, "PBEsol": 22.8, "LDA": 21.6}, "static_permittivity_11_22_33": {"r²SCAN+rVV10": [19.6, 23.3, 23.0], "r²SCAN": [20.2, 24.3, 24.0], "PBEsol": [20.9, 25.2, 24.0], "LDA": [19.8, 23.8, 22.4]}, "mean_optical_permittivity": {"r²SCAN+rVV10": 4.67, "r²SCAN": 4.65, "PBEsol": 5.07, "LDA": 5.1}, "e33_C_per_m2": {"r²SCAN+rVV10": -1.32, "r²SCAN": -1.26, "PBEsol": -1.24, "LDA": -1.33}, "e31_C_per_m2": {"r²SCAN+rVV10": -1.77, "r²SCAN": -2.15, "PBEsol": -1.72, "LDA": -1.33}, "e32_C_per_m2": {"r²SCAN+rVV10": -1.56, "r²SCAN": -1.61, "PBEsol": -1.5, "LDA": -1.43}, "e15_C_per_m2": {"r²SCAN+rVV10": -0.32, "r²SCAN": -0.42, "PBEsol": -0.31, "LDA": -0.21}, "e24_C_per_m2": {"r²SCAN+rVV10": 0.53, "r²SCAN": 0.5, "PBEsol": 0.58, "LDA": 0.63}, "d33f_pm_per_V": {"r²SCAN+rVV10": -1.81, "r²SCAN": -2.17, "PBEsol": -1.73, "LDA": -1.31}, "C11_C22_C33_GPa": {"r²SCAN+rVV10": [357, 383, 382], "r²SCAN": [327, 381, 382], "PBEsol": [341, 367, 367], "LDA": [383, 386, 382]}, "C23_C13_C12_GPa": {"r²SCAN+rVV10": [121, 103, 133], "r²SCAN": [119, 91, 121], "PBEsol": [118, 102, 130], "LDA": [127, 121, 150]}, "C44_C55_C66_GPa": {"r²SCAN+rVV10": [91, 83, 120], "r²SCAN": [89, 75, 114], "PBEsol": [84, 76, 112], "LDA": [89, 86, 122]}, "gap_eV": {"r²SCAN+rVV10": 4.16, "r²SCAN": 4.22, "PBEsol": 3.69, "LDA": 3.64, "HSE06": 5.29}, "lattice_constants_A": {"r²SCAN+rVV10": [5.266, 5.044, 5.083], "r²SCAN": [5.283, 5.056, 5.099], "PBEsol": [5.262, 5.044, 5.081], "LDA": [5.214, 5.003, 5.035]}, "what_explains_them_in_r²SCAN+rVV10": {"angles_deg": [90.7, 90.7, 90.6], "volume_per_cation_site_A3": 33.75, "density_g_per_cm3": 10.193, "by_element": {"Sr": {"coordination": 6.3, "bond_A": 2.442, "bader_charge_e": 1.59, "mean_born_charge_e": 2.64, "shift_against_O_pm_per_MV_per_cm": 0.77, "shift_against_O_pm_per_percent_of_strain": -2.3}, "Hf": {"coordination": 6.6, "bond_A": 2.134, "bader_charge_e": 2.73, "mean_born_charge_e": 5.17, "shift_against_O_pm_per_MV_per_cm": 0.77, "shift_against_O_pm_per_percent_of_strain": -0.97}, "O": {"coordination": 3.3, "bond_A": 2.135, "bader_charge_e": -1.37, "mean_born_charge_e": -2.59}}, "mean_stress_in_the_plane_GPa": 3.6, "anions'_mean_polar_shift_A": 0.273, "vacancies'_and_guest_anions'_sites": [{"what": "anion vacancy", "bonded_sites": ["Hf", "Hf", "Sr"], "nearest_dopant_A": 2.0}], "effective_polar_frequency_per_cm": 296, "ions'_part_of_the_permittivity_33": {"linear": 18.4, "between fields of ±1 MV/cm": 18.4}, "with_the_ions_clamped": {"e33_C_per_m2": 0.57, "C33_GPa": 432}, "ions'_part_of_e33_C_per_m2": {"linear": -1.89, "between strains of ±0.5%": -1.89}}}, "tetragonal (P4₂/nmc)": {"orientation": "It has its fourfold axis at about 55° to the film's normal.", "mean_static_permittivity": {"r²SCAN+rVV10": 26.9, "r²SCAN": 27.7, "PBEsol": 27.9, "LDA": 27.4}, "static_permittivity_normal_to_the_film": {"r²SCAN+rVV10": 23.5, "r²SCAN": 24.1, "PBEsol": 24.6, "LDA": 23.7}, "static_permittivity's_principal_values": {"r²SCAN+rVV10": [20.6, 25.4, 34.7], "r²SCAN": [21.0, 26.1, 36.0], "PBEsol": [21.9, 26.8, 34.8], "LDA": [21.4, 25.9, 34.8]}, "mean_optical_permittivity": {"r²SCAN+rVV10": 4.67, "r²SCAN": 4.65, "PBEsol": 5.07, "LDA": 5.09}, "gap_eV": {"r²SCAN+rVV10": 4.78, "r²SCAN": 4.78, "PBEsol": 4.2, "LDA": 4.2, "HSE06": 5.95}, "lattice_constants_A": {"r²SCAN+rVV10": [5.104, 5.091, 5.166], "r²SCAN": [5.116, 5.104, 5.184], "PBEsol": [5.102, 5.09, 5.161], "LDA": [5.06, 5.048, 5.11]}, "share_of_Hf_and_Zr_with_eight_bonds_of_those_that_vacancies_allow": {"r²SCAN+rVV10": 0.18, "r²SCAN": 0.18, "PBEsol": 0.18, "LDA": 0.26}, "what_explains_them_in_r²SCAN+rVV10": {"angles_deg": [89.2, 91.6, 92.0], "volume_per_cation_site_A3": 33.52, "density_g_per_cm3": 10.261, "by_element": {"Sr": {"coordination": 7.8, "bond_A": 2.532, "bader_charge_e": 1.6, "mean_born_charge_e": 2.61, "shift_against_O_pm_per_MV_per_cm": 0.74}, "Hf": {"coordination": 6.6, "bond_A": 2.131, "bader_charge_e": 2.73, "mean_born_charge_e": 5.18, "shift_against_O_pm_per_MV_per_cm": 0.63}, "O": {"coordination": 3.3, "bond_A": 2.135, "bader_charge_e": -1.37, "mean_born_charge_e": -2.59}}, "mean_stress_in_the_plane_GPa": 1.0, "anions'_mean_tetragonal_shift_along_a_b_c_A": [0.0, 0.01, 0.24], "vacancies'_and_guest_anions'_sites": [{"what": "anion vacancy", "bonded_sites": ["Hf", "Hf", "Hf", "Sr"], "nearest_dopant_A": 2.1}], "effective_polar_frequency_per_cm": 261, "ions'_part_of_the_permittivity_33": {"linear": 16.3, "between fields of ±1 MV/cm": 16.3}}}, "monoclinic (P2₁/c)": {"orientation": "It has its long axis (when stress-free) at about 55° to the film's normal, its twofold axis at about 55° to the film's normal and the normal within its obtuse angle.", "mean_static_permittivity": {"r²SCAN+rVV10": 18.5, "r²SCAN": 18.7, "PBEsol": 19.3, "LDA": 18.4}, "static_permittivity_normal_to_the_film": {"r²SCAN+rVV10": 20.2, "r²SCAN": 20.6, "PBEsol": 21.0, "LDA": 19.9}, "static_permittivity's_principal_values": {"r²SCAN+rVV10": [16.1, 18.9, 20.4], "r²SCAN": [16.0, 19.4, 20.8], "PBEsol": [16.6, 20.0, 21.3], "LDA": [16.1, 18.9, 20.2]}, "mean_optical_permittivity": {"r²SCAN+rVV10": 4.69, "r²SCAN": 4.66, "PBEsol": 5.08, "LDA": 5.11}, "gap_eV": {"r²SCAN+rVV10": 4.17, "r²SCAN": 4.26, "PBEsol": 3.67, "LDA": 3.59, "HSE06": 5.28}, "lattice_constants_A": {"r²SCAN+rVV10": [5.086, 5.286, 4.923], "r²SCAN": [5.108, 5.298, 4.936], "PBEsol": [5.085, 5.288, 4.918], "LDA": [5.034, 5.247, 4.876]}, "what_explains_them_in_r²SCAN+rVV10": {"angles_deg": [89.7, 94.7, 90.0], "volume_per_cation_site_A3": 32.97, "density_g_per_cm3": 10.432, "by_element": {"Sr": {"coordination": 5.7, "bond_A": 2.407, "bader_charge_e": 1.58, "mean_born_charge_e": 2.69, "shift_against_O_pm_per_MV_per_cm": 0.75}, "Hf": {"coordination": 6.6, "bond_A": 2.116, "bader_charge_e": 2.71, "mean_born_charge_e": 5.13, "shift_against_O_pm_per_MV_per_cm": 0.5}, "O": {"coordination": 3.3, "bond_A": 2.115, "bader_charge_e": -1.36, "mean_born_charge_e": -2.57}}, "mean_stress_in_the_plane_GPa": -5.5, "vacancies'_and_guest_anions'_sites": [{"what": "anion vacancy", "bonded_sites": ["Hf", "Hf", "Sr"], "nearest_dopant_A": 2.1}], "effective_polar_frequency_per_cm": 335, "ions'_part_of_the_permittivity_33": {"linear": 14.1, "between fields of ±1 MV/cm": 14.1}}}}, "changes": {"from": "HfO2 with Sr on 3.12% of the cation sites and compensating vacancies on 1.56% of the O sites, as a (111) film at 0% biaxial strain", "the polar phase's static permittivity normal to the film": {"r²SCAN+rVV10": 0.0, "r²SCAN": 0.1, "PBEsol": 0.1, "LDA": 0.1, "methods_agree_on_the_sign": "too close to tell"}, "the polar phase's e33, in C/m²": {"r²SCAN+rVV10": 0.08, "r²SCAN": 0.01, "PBEsol": 0.08, "LDA": 0.14, "methods_agree_on_the_sign": "too close to tell"}, "the polar phase's d33 with its plane clamped, in pm/V": {"r²SCAN+rVV10": 0.46, "r²SCAN": 0.4, "PBEsol": 0.53, "LDA": 0.57, "methods_agree_on_the_sign": "yes"}}, "r²SCAN+rVV10_structure_of_the_polar_phase": {"cell_A": [[10.532, -0.058, -0.07], [-0.059, 10.087, -0.07], [-0.059, -0.058, 10.165]], "fractional_positions": {"Sr": "0.0002 0.0112 0.0034", "Hf": "0.9813 0.9892 0.5014; 0.0137 0.7597 0.7532; 0.0143 0.7570 0.2483; 0.9817 0.4857 0.9968; 0.9806 0.4955 0.5039; 0.0151 0.2606 0.7433; 0.0083 0.2679 0.2687; 0.7676 0.9898 0.7496; 0.7660 0.9904 0.2496; 0.7385 0.7613 0.0013; 0.7330 0.7592 0.5004; 0.7644 0.4909 0.7511; 0.7651 0.4938 0.2483; 0.7293 0.2558 0.9998; 0.7293 0.2552 0.4995; 0.4838 0.9867 0.0001; 0.4812 0.9878 0.5011; 0.5173 0.7572 0.7498; 0.5156 0.7581 0.2496; 0.4884 0.4937 0.9990; 0.4824 0.4904 0.4981; 0.5162 0.2565 0.7474; 0.5145 0.2566 0.2496; 0.2643 0.9858 0.7539; 0.2639 0.9884 0.2544; 0.2350 0.7542 0.9997; 0.2308 0.7574 0.5006; 0.2667 0.4945 0.7462; 0.2651 0.4910 0.2467; 0.2519 0.2626 0.9885; 0.2348 0.2556 0.4982", "O": "0.8634 0.8518 0.8703; 0.8821 0.8543 0.6246; 0.8646 0.8566 0.3781; 0.8752 0.8437 0.1326; 0.9332 0.5867 0.8218; 0.8149 0.5911 0.5719; 0.9314 0.5892 0.3238; 0.8151 0.5846 0.0672; 0.8638 0.3512 0.8753; 0.8817 0.3572 0.6246; 0.8626 0.3560 0.3775; 0.8887 0.3530 0.1275; 0.9267 0.0959 0.7928; 0.8109 0.0857 0.5581; 0.9362 0.0886 0.3134; 0.8051 0.0989 0.0803; 0.6153 0.8941 0.8771; 0.6312 0.8932 0.6251; 0.6134 0.8929 0.3760; 0.6314 0.8956 0.1252; 0.6816 0.6577 0.8196; 0.5655 0.6588 0.5691; 0.6817 0.6585 0.3201; 0.5682 0.6601 0.0721; 0.6147 0.3942 0.8735; 0.6323 0.3930 0.6245; 0.6135 0.3940 0.3746; 0.6349 0.3922 0.1248; 0.6773 0.1563 0.8209; 0.5642 0.1576 0.5711; 0.6789 0.1589 0.3204; 0.5556 0.1607 0.0691; 0.3693 0.8525 0.8763; 0.3812 0.8556 0.6275; 0.3642 0.8529 0.3767; 0.3864 0.8574 0.1259; 0.4334 0.5917 0.8217; 0.3168 0.5908 0.5703; 0.4306 0.5883 0.3179; 0.3160 0.5839 0.0689; 0.3698 0.3584 0.8679; 0.3842 0.3546 0.6207; 0.3616 0.3550 0.3701; 0.3885 0.3575 0.1210; 0.4247 0.0951 0.8275; 0.3140 0.0897 0.5730; 0.4300 0.0904 0.3232; 0.2947 0.0881 0.0723; 0.1283 0.8811 0.8703; 0.1297 0.8964 0.6245; 0.1136 0.8922 0.3776; 0.1435 0.8747 0.1347; 0.1801 0.6515 0.8219; 0.0666 0.6599 0.5743; 0.1825 0.6544 0.3249; 0.0714 0.6434 0.0779; 0.1194 0.3913 0.8769; 0.1348 0.3935 0.6241; 0.1144 0.3993 0.3777; 0.1324 0.3522 0.1237; 0.1716 0.1507 0.8327; 0.0646 0.1643 0.5626; 0.1767 0.1574 0.3181"}}, "notes_on_the_results": {"doubts": ["In every method the tetragonal cell has distorted with the cell's own period, and only 18 to 26% of the Hf and Zr that could have eight bonds keep them. That can halve its permittivity."]}, "run_times": ["one phase's search with PET-MAD, and its r²SCAN+rVV10 relaxations in our DFT code, 6 runs (95 atoms): 542 to 3,605 s each on 4 vCPUs (AMD EPYC).", "one phase's r²SCAN+rVV10 relaxations in our DFT code as a clamped film, with starts and steps from PET-MAD, 3 runs (95 atoms): 169 to 280 s each on 8 vCPUs (AMD EPYC, Intel Xeon).", "r²SCAN+rVV10 relaxations and responses to fields and strains, for 3 phases, in our DFT code (95 atoms): 5,818 s on 16 vCPUs (Intel Xeon).", "the phases relaxed again in r²SCAN, in our DFT code, with steps from PET-MAD (95 atoms): 363 s on 8 vCPUs (Intel Xeon).", "r²SCAN relaxations and responses to fields and strains, for 3 phases, in our DFT code (95 atoms): 1,830 s on 16 vCPUs (AMD EPYC).", "the phases relaxed again in PBEsol, in our DFT code, with steps from PET-MAD (95 atoms): 225 s on 8 vCPUs (Intel Xeon).", "PBEsol relaxations and responses to fields and strains, for 3 phases, in our DFT code (95 atoms): 1,618 s on 16 vCPUs (Intel Xeon).", "the phases relaxed again in LDA, in our DFT code, with steps from PET-MAD (95 atoms): 171 s on 8 vCPUs (AMD EPYC).", "LDA relaxations and responses to fields and strains, for 3 phases, in our DFT code (95 atoms): 1,479 s on 16 vCPUs (Intel Xeon).", "HSE06 single points in our DFT code, with a search for lower electronic states (95 atoms): 2,237 s on 16 vCPUs (AMD EPYC 9755)."]}